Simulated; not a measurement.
{"formula": "BaPdPt2In4", "space_group": "R-3m", "property": "Bader charges", "method": {"name": "r²SCAN, with Bader's analysis of the density", "program": "our DFT code", "known_error": "In our tests on over 100 crystals, our DFT code's and VASP's mean charges of an element differed by 0.01 e in the median, and by about 0.3 e at most, in perchlorates, where our DFT code's match a calculation with all the electrons."}, "notes": ["Sites are numbered by element in the order of the structure's list, and are given only where an element's atoms differ by 0.05 e or more.", "A Bader charge is not an oxidation state: in a salt it's usually smaller, and in an alloy it also counts how the atoms share the space.", "Our own script averages the atoms' charges, and gives any maximum of the density on a bond between two like atoms of a non-metal or metalloid to those atoms.", "Electrons between the atoms, as in an electride, count as an atom's unless the density has a maximum there.", "The values leave out spin–orbit coupling."], "values": {"mean_charges_e": {"Ba": 1.26, "Pd": -0.49, "Pt": -1.2, "In": 0.41}, "charges_of_unlike_sites_e": {"In1": 0.73, "In2": 0.09}, "mean_basin_volumes_Å3": {"Ba": 30.5, "Pd": 17.7, "Pt": 26.3, "In": 21.6}}, "structure": {"cell": {"a": 4.585, "c": 30.84}, "sites": [["Ba", "3a", 0, 0, 0], ["Pd", "3b", 0, 0, 0.5], ["Pt", "6c", 0, 0, 0.2274], ["In", "6c", 0, 0, 0.1345], ["In", "6c", 0, 0, 0.4083]], "relaxed_in": "r²SCAN", "starting_structure": "a calculated one from the Alexandria database"}, "ground_state": {"method": "r²SCAN", "program": "our DFT code", "energy_above_hull_meV_per_atom": 75, "magnetic_order": "none"}, "run_times": {"this_property": ["Our DFT code, r²SCAN single point with Bader charges (8 atoms, 578 k-points): 31 s on 4 vCPUs (AMD EPYC)."]}}